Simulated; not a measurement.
{"formula": "Li2Si2O5", "space_group": "Pbcn", "property": "infrared spectrum", "method": {"name": "r²SCAN, from the harmonic vibrations at Γ and the Born charges", "program": "dft", "known_error": "In our tests of r²SCAN on 200 measured infrared and Raman lines of 41 crystals, half of the frequencies were within 1.6% and nine in ten within 7%, soft ones worst, but no intensity was compared with a measurement."}, "notes": ["By symmetry, the optical modes are 13Ag + 14B1g + 13B2g + 14B3g, seen in Raman spectra alone; 13B1u + 12B2u + 13B3u, seen in infrared spectra alone; and 13Au, seen in neither.", "Only a few kinds of bond are examined in naming a mode's motion, so it may also stretch others.", "The lines are at their harmonic, transverse frequencies. Stability away from Γ wasn't calculated. Intensities are areas, averaged over directions and for a mole of the formula as it's written. A relative one has the largest as 100, and is null where symmetry forbids the line. Brackets give the direction of the field that is absorbed. Only the main shares of the kinetic energy are given.", "The remaining notes are on the crystal's structure and ground state.", "The gap in r²SCAN is typically 20 to 30% too narrow, by our tests."], "caution": "Some of these results are doubtful; see the notes after them.", "structure": {"cell": {"a": 5.66, "b": 4.789, "c": 14.639}, "sites": [["Li", "8d", 0.0983, 0.192, 0.0509], ["Si", "8d", 0.0937, 0.3072, 0.8519], ["O", "4c", 0, 0.7568, 0.25], ["O", "8d", 0.0763, 0.2111, 0.5681], ["O", "8d", 0.1495, 0.3561, 0.3614]], "relaxed_in": "r²SCAN", "starting_structure": "a measured one from the Crystallography Open Database"}, "values": {"infrared_active_lines": 38, "strongest_line_cm-1": 937, "its_intensity_km_per_mol": 965, "total_intensity_km_per_mol": 5934, "highest_polar_longitudinal_frequency_cm-1": 1272, "lines": [{"frequency_cm-1": 69, "symmetry": "B1g", "relative_intensity": null, "raman_active": true, "kinetic_energy": "O 57%, Si 39%"}, {"frequency_cm-1": 80, "symmetry": "B3u (∥ a)", "relative_intensity": 0, "raman_active": false, "kinetic_energy": "O 79%"}, {"frequency_cm-1": 92, "symmetry": "Ag", "relative_intensity": null, "raman_active": true, "kinetic_energy": "O 54%, Si 42%"}, {"frequency_cm-1": 92, "symmetry": "B1u (∥ c)", "relative_intensity": 0, "raman_active": false, "kinetic_energy": "O 57%, Si 31%"}, {"frequency_cm-1": 101, "symmetry": "Au", "relative_intensity": null, "raman_active": false, "kinetic_energy": "O 63%, Si 24%"}, {"frequency_cm-1": 118, "symmetry": "B3g", "relative_intensity": null, "raman_active": true, "kinetic_energy": "O 79%, Si 19%"}, {"frequency_cm-1": 133, "symmetry": "B2g", "relative_intensity": null, "raman_active": true, "kinetic_energy": "O 68%, Si 26%"}, {"frequency_cm-1": 144, "symmetry": "B3g", "relative_intensity": null, "raman_active": true, "kinetic_energy": "O 53%, Si 44%"}, {"frequency_cm-1": 158, "symmetry": "B1g", "relative_intensity": null, "raman_active": true, "kinetic_energy": "O 72%, Si 24%"}, {"frequency_cm-1": 162, "symmetry": "B1u (∥ c)", "relative_intensity": 0, "raman_active": false, "kinetic_energy": "O 89%"}, {"frequency_cm-1": 169, "symmetry": "B3g", "relative_intensity": null, "raman_active": true, "kinetic_energy": "O 75%, Si 24%"}, {"frequency_cm-1": 190, "symmetry": "Ag", "relative_intensity": null, "raman_active": true, "kinetic_energy": "O 84%"}, {"frequency_cm-1": 200, "symmetry": "B2u (∥ b)", "relative_intensity": 0, "raman_active": false, "kinetic_energy": "O 81%, Si 16%"}, {"frequency_cm-1": 217, "symmetry": "Au", "relative_intensity": null, "raman_active": false, "kinetic_energy": "O 78%"}, {"frequency_cm-1": 232, "symmetry": "B2g", "relative_intensity": null, "raman_active": true, "kinetic_energy": "O 78%, Si 16%"}, {"frequency_cm-1": 248, "symmetry": "B1g", "relative_intensity": null, "raman_active": true, "kinetic_energy": "O 88%"}, {"frequency_cm-1": 249, "symmetry": "B1u (∥ c)", "relative_intensity": 0, "raman_active": false, "kinetic_energy": "O 77%"}, {"frequency_cm-1": 261, "symmetry": "B3g", "relative_intensity": null, "raman_active": true, "kinetic_energy": "O 66%, Si 22%"}, {"frequency_cm-1": 264, "symmetry": "B2u (∥ b)", "relative_intensity": 0, "raman_active": false, "kinetic_energy": "O 72%, Li 21%"}, {"frequency_cm-1": 268, "symmetry": "B3u (∥ a)", "relative_intensity": 0, "raman_active": false, "kinetic_energy": "O 80%, Si 16%"}, {"frequency_cm-1": 287, "symmetry": "Au", "relative_intensity": null, "raman_active": false, "kinetic_energy": "O 67%, Li 25%"}, {"frequency_cm-1": 291, "symmetry": "B2u (∥ b)", "relative_intensity": 3, "raman_active": false, "kinetic_energy": "O 70%, Li 25%"}, {"frequency_cm-1": 297, "symmetry": "Ag", "relative_intensity": null, "raman_active": true, "kinetic_energy": "O 79%"}, {"frequency_cm-1": 304, "symmetry": "B2g", "relative_intensity": null, "raman_active": true, "kinetic_energy": "O 80%"}, {"frequency_cm-1": 311, "symmetry": "Au", "relative_intensity": null, "raman_active": false, "kinetic_energy": "O 68%, Li 16%, Si 16%"}, {"frequency_cm-1": 321, "symmetry": "B3u (∥ a)", "relative_intensity": 5, "raman_active": false, "kinetic_energy": "O 50%, Li 39%"}, {"frequency_cm-1": 340, "symmetry": "B1u (∥ c)", "relative_intensity": 3, "raman_active": false, "kinetic_energy": "Li 39%, O 37%, Si 24%"}, {"frequency_cm-1": 343, "symmetry": "Ag", "relative_intensity": null, "raman_active": true, "kinetic_energy": "O 55%, Li 38%"}, {"frequency_cm-1": 345, "symmetry": "B3u (∥ a)", "relative_intensity": 0, "raman_active": false, "kinetic_energy": "Li 44%, O 40%, Si 16%"}, {"frequency_cm-1": 356, "symmetry": "B3u (∥ a)", "relative_intensity": 0, "raman_active": false, "kinetic_energy": "Li 43%, O 41%, Si 16%"}, {"frequency_cm-1": 356, "symmetry": "B1g", "relative_intensity": null, "raman_active": true, "kinetic_energy": "O 55%, Si 23%, Li 23%"}, {"frequency_cm-1": 359, "symmetry": "B2g", "relative_intensity": null, "raman_active": true, "kinetic_energy": "O 45%, Li 38%, Si 17%"}, {"frequency_cm-1": 362, "symmetry": "Ag", "relative_intensity": null, "raman_active": true, "kinetic_energy": "Li 52%, O 45%"}, {"frequency_cm-1": 363, "symmetry": "B3g", "relative_intensity": null, "raman_active": true, "kinetic_energy": "Li 89%"}, {"frequency_cm-1": 363, "symmetry": "B2u (∥ b)", "relative_intensity": 20, "raman_active": false, "kinetic_energy": "Li 68%, O 20%"}, {"frequency_cm-1": 364, "symmetry": "Au", "relative_intensity": null, "raman_active": false, "kinetic_energy": "Li 63%, O 32%"}, {"frequency_cm-1": 370, "symmetry": "B1g", "relative_intensity": null, "raman_active": true, "kinetic_energy": "Li 79%"}, {"frequency_cm-1": 371, "symmetry": "B1u (∥ c)", "relative_intensity": 0, "raman_active": false, "kinetic_energy": "Li 54%, O 44%"}, {"frequency_cm-1": 372, "symmetry": "B3g", "relative_intensity": null, "raman_active": true, "kinetic_energy": "O 87%"}, {"frequency_cm-1": 380, "symmetry": "B3g", "relative_intensity": null, "raman_active": true, "kinetic_energy": "Li 93%"}, {"frequency_cm-1": 381, "symmetry": "Ag", "relative_intensity": null, "raman_active": true, "kinetic_energy": "Li 76%, O 18%"}, {"frequency_cm-1": 382, "symmetry": "B2g", "relative_intensity": null, "raman_active": true, "kinetic_energy": "O 53%, Li 44%"}, {"frequency_cm-1": 403, "symmetry": "B1g", "relative_intensity": null, "raman_active": true, "kinetic_energy": "O 79%"}, {"frequency_cm-1": 405, "symmetry": "Au", "relative_intensity": null, "raman_active": false, "kinetic_energy": "O 67%, Li 32%"}, {"frequency_cm-1": 405, "symmetry": "B3u (∥ a)", "relative_intensity": 0, "raman_active": false, "kinetic_energy": "O 66%, Li 30%"}, {"frequency_cm-1": 413, "symmetry": "B2u (∥ b)", "relative_intensity": 11, "raman_active": false, "kinetic_energy": "O 83%"}, {"frequency_cm-1": 414, "symmetry": "B1g", "relative_intensity": null, "raman_active": true, "kinetic_energy": "Li 54%, O 33%"}, {"frequency_cm-1": 416, "symmetry": "B2g", "relative_intensity": null, "raman_active": true, "kinetic_energy": "Li 91%"}, {"frequency_cm-1": 416, "symmetry": "B1u (∥ c)", "relative_intensity": 50, "raman_active": false, "kinetic_energy": "Li 51%, O 37%"}, {"frequency_cm-1": 417, "symmetry": "Au", "relative_intensity": null, "raman_active": false, "kinetic_energy": "Li 68%, O 27%"}, {"frequency_cm-1": 424, "symmetry": "B1g", "relative_intensity": null, "raman_active": true, "kinetic_energy": "O 59%, Li 35%"}, {"frequency_cm-1": 428, "symmetry": "B2g", "relative_intensity": null, "raman_active": true, "kinetic_energy": "O 87%"}, {"frequency_cm-1": 431, "symmetry": "B3u (∥ a)", "relative_intensity": 4, "raman_active": false, "kinetic_energy": "Li 60%, O 36%"}, {"frequency_cm-1": 437, "symmetry": "Ag", "relative_intensity": null, "raman_active": true, "kinetic_energy": "O 68%, Li 21%"}, {"frequency_cm-1": 453, "symmetry": "Au", "relative_intensity": null, "raman_active": false, "kinetic_energy": "Li 51%, O 43%"}, {"frequency_cm-1": 454, "symmetry": "B2u (∥ b)", "relative_intensity": 31, "raman_active": false, "kinetic_energy": "O 41%, Li 39%, Si 20%"}, {"frequency_cm-1": 469, "symmetry": "B2g", "relative_intensity": null, "raman_active": true, "kinetic_energy": "O 42%, Li 42%, Si 16%"}, {"frequency_cm-1": 470, "symmetry": "B1u (∥ c)", "relative_intensity": 11, "raman_active": false, "kinetic_energy": "Li 63%, O 30%"}, {"frequency_cm-1": 475, "symmetry": "B3u (∥ a)", "relative_intensity": 51, "raman_active": false, "kinetic_energy": "Li 47%, O 35%, Si 18%"}, {"frequency_cm-1": 479, "symmetry": "Ag", "relative_intensity": null, "raman_active": true, "kinetic_energy": "O 48%, Li 29%, Si 23%"}, {"frequency_cm-1": 480, "symmetry": "B3g", "relative_intensity": null, "raman_active": true, "kinetic_energy": "Li 78%, O 19%"}, {"frequency_cm-1": 485, "symmetry": "B1g", "relative_intensity": null, "raman_active": true, "kinetic_energy": "Li 41%, O 38%, Si 21%"}, {"frequency_cm-1": 492, "symmetry": "Ag", "relative_intensity": null, "raman_active": true, "kinetic_energy": "Li 55%, O 24%, Si 21%"}, {"frequency_cm-1": 499, "symmetry": "B1u (∥ c)", "relative_intensity": 6, "raman_active": false, "kinetic_energy": "O 52%, Si 25%, Li 23%"}, {"frequency_cm-1": 501, "symmetry": "B2u (∥ b)", "relative_intensity": 4, "raman_active": false, "kinetic_energy": "Li 67%, O 23%"}, {"frequency_cm-1": 506, "symmetry": "B3g", "relative_intensity": null, "raman_active": true, "kinetic_energy": "O 70%, Si 28%"}, {"frequency_cm-1": 538, "symmetry": "B3g", "relative_intensity": null, "raman_active": true, "kinetic_energy": "O 65%, Li 19%, Si 16%"}, {"frequency_cm-1": 539, "symmetry": "B3u (∥ a)", "relative_intensity": 0, "raman_active": false, "kinetic_energy": "O 51%, Si 31%, Li 18%"}, {"frequency_cm-1": 542, "symmetry": "B2u (∥ b)", "relative_intensity": 20, "raman_active": false, "kinetic_energy": "O 65%, Li 26%"}, {"frequency_cm-1": 545, "symmetry": "Au", "relative_intensity": null, "raman_active": false, "kinetic_energy": "O 51%, Si 27%, Li 22%"}, {"frequency_cm-1": 549, "symmetry": "B1u (∥ c)", "relative_intensity": 0, "raman_active": false, "kinetic_energy": "O 53%, Li 29%, Si 18%"}, {"frequency_cm-1": 554, "symmetry": "Ag", "relative_intensity": null, "raman_active": true, "kinetic_energy": "O 69%, Si 22%"}, {"frequency_cm-1": 567, "symmetry": "B2u (∥ b)", "relative_intensity": 3, "raman_active": false, "kinetic_energy": "Li 36%, O 34%, Si 29%"}, {"frequency_cm-1": 575, "symmetry": "B1g", "relative_intensity": null, "raman_active": true, "kinetic_energy": "Li 47%, O 37%, Si 16%"}, {"frequency_cm-1": 578, "symmetry": "B2g", "relative_intensity": null, "raman_active": true, "kinetic_energy": "Li 48%, O 36%, Si 16%"}, {"frequency_cm-1": 620, "symmetry": "B1u (∥ c)", "relative_intensity": 15, "raman_active": false, "kinetic_energy": "O 54%, Si 40%"}, {"frequency_cm-1": 637, "symmetry": "B3g", "relative_intensity": null, "raman_active": true, "kinetic_energy": "O 59%, Si 40%"}, {"frequency_cm-1": 663, "symmetry": "Au", "relative_intensity": null, "raman_active": false, "kinetic_energy": "Si 66%, O 33%"}, {"frequency_cm-1": 668, "symmetry": "B2g", "relative_intensity": null, "raman_active": true, "kinetic_energy": "Si 66%, O 34%"}, {"frequency_cm-1": 763, "symmetry": "B3u (∥ a)", "relative_intensity": 27, "raman_active": false, "kinetic_energy": "Si 68%, O 31%", "motion": "stretches Si–O"}, {"frequency_cm-1": 768, "symmetry": "B1g", "relative_intensity": null, "raman_active": true, "kinetic_energy": "Si 67%, O 32%", "motion": "stretches Si–O"}, {"frequency_cm-1": 774, "symmetry": "Au", "relative_intensity": null, "raman_active": false, "kinetic_energy": "Si 69%, O 31%", "motion": "stretches Si–O"}, {"frequency_cm-1": 776, "symmetry": "Ag", "relative_intensity": null, "raman_active": true, "kinetic_energy": "Si 78%, O 21%", "motion": "stretches Si–O"}, {"frequency_cm-1": 780, "symmetry": "B2g", "relative_intensity": null, "raman_active": true, "kinetic_energy": "Si 67%, O 31%", "motion": "stretches Si–O"}, {"frequency_cm-1": 786, "symmetry": "B2u (∥ b)", "relative_intensity": 10, "raman_active": false, "kinetic_energy": "Si 78%, O 21%", "motion": "stretches Si–O"}, {"frequency_cm-1": 935, "symmetry": "B1u (∥ c)", "relative_intensity": 0, "raman_active": false, "kinetic_energy": "O 78%, Si 22%", "motion": "stretches Si–O"}, {"frequency_cm-1": 935, "symmetry": "B3g", "relative_intensity": null, "raman_active": true, "kinetic_energy": "O 78%, Si 22%", "motion": "stretches Si–O"}, {"frequency_cm-1": 937, "symmetry": "Ag", "relative_intensity": null, "raman_active": true, "kinetic_energy": "O 78%, Si 22%", "motion": "stretches Si–O"}, {"frequency_cm-1": 937, "symmetry": "B2u (∥ b)", "relative_intensity": 100, "raman_active": false, "kinetic_energy": "O 78%, Si 22%", "motion": "stretches Si–O"}, {"frequency_cm-1": 956, "symmetry": "B3u (∥ a)", "relative_intensity": 13, "raman_active": false, "kinetic_energy": "O 91%", "motion": "stretches Si–O"}, {"frequency_cm-1": 957, "symmetry": "B1g", "relative_intensity": null, "raman_active": true, "kinetic_energy": "O 91%", "motion": "stretches Si–O"}, {"frequency_cm-1": 995, "symmetry": "B3u (∥ a)", "relative_intensity": 87, "raman_active": false, "kinetic_energy": "O 66%, Si 34%", "motion": "stretches Si–O"}, {"frequency_cm-1": 1001, "symmetry": "B1g", "relative_intensity": null, "raman_active": true, "kinetic_energy": "O 67%, Si 33%", "motion": "stretches Si–O"}, {"frequency_cm-1": 1007, "symmetry": "Au", "relative_intensity": null, "raman_active": false, "kinetic_energy": "O 80%, Si 20%", "motion": "stretches Si–O"}, {"frequency_cm-1": 1010, "symmetry": "B2g", "relative_intensity": null, "raman_active": true, "kinetic_energy": "O 81%, Si 19%", "motion": "stretches Si–O"}, {"frequency_cm-1": 1017, "symmetry": "Au", "relative_intensity": null, "raman_active": false, "kinetic_energy": "O 59%, Si 41%", "motion": "stretches Si–O"}, {"frequency_cm-1": 1024, "symmetry": "B2g", "relative_intensity": null, "raman_active": true, "kinetic_energy": "O 58%, Si 42%", "motion": "stretches Si–O"}, {"frequency_cm-1": 1039, "symmetry": "B1u (∥ c)", "relative_intensity": 49, "raman_active": false, "kinetic_energy": "O 61%, Si 39%", "motion": "stretches Si–O"}, {"frequency_cm-1": 1053, "symmetry": "B3g", "relative_intensity": null, "raman_active": true, "kinetic_energy": "O 67%, Si 33%", "motion": "stretches Si–O"}, {"frequency_cm-1": 1087, "symmetry": "Ag", "relative_intensity": null, "raman_active": true, "kinetic_energy": "O 56%, Si 44%", "motion": "stretches Si–O"}, {"frequency_cm-1": 1101, "symmetry": "B2u (∥ b)", "relative_intensity": 7, "raman_active": false, "kinetic_energy": "O 57%, Si 41%", "motion": "stretches Si–O"}, {"frequency_cm-1": 1134, "symmetry": "B3u (∥ a)", "relative_intensity": 0, "raman_active": false, "kinetic_energy": "O 79%, Si 20%", "motion": "stretches Si–O"}, {"frequency_cm-1": 1137, "symmetry": "B1g", "relative_intensity": null, "raman_active": true, "kinetic_energy": "O 79%, Si 21%", "motion": "stretches Si–O"}, {"frequency_cm-1": 1179, "symmetry": "B1u (∥ c)", "relative_intensity": 80, "raman_active": false, "kinetic_energy": "O 79%, Si 20%", "motion": "stretches Si–O"}, {"frequency_cm-1": 1272, "symmetry": "B3g", "relative_intensity": null, "raman_active": true, "kinetic_energy": "O 70%, Si 30%", "motion": "stretches Si–O"}]}, "ground_state": {"method": "r²SCAN", "program": "dft", "energy_above_hull_meV_per_atom": 2, "magnetic_order": "none"}, "notes_on_the_results": {"notes": ["The second strongest line, at 995 cm⁻¹, is 87% as strong as the strongest, so a small error could make them change places.", "The Born charges, as means over directions and each element's atoms, are 1.04 for Li, 3.16 for Si and −1.68 for O. A line's dipole needn't follow from the mean Born charges, since their principal values run from −3.09 to −1.03 for O."]}, "run_times": {"this_property": ["r²SCAN DFPT Γ-point phonons, permittivity and Born charges with their ground state (36 atoms, 24 k-points, further k-points of its own for the field's response): 80 s on 16 vCPUs (Intel Xeon)."]}}